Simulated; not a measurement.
{"material": "WSi2", "structure_type": "C11b", "space_group": "I4/mmm (139)", "method": "Plane-wave PAW DFT, on a perfect, fully ordered crystal. r²SCAN, PBEsol and RPBE each relaxed it at 0 K within its space group, and searched its primitive cell for a lower electronic or magnetic state. Each keeps its own lattice. The main method is r²SCAN, whose lattice and moments any further method takes, with no such search. Spin–orbit coupling is left out unless it's named. Each film or square line is a flawless single crystal at 295 K, with the bulk's bands, and with walls that are assumed to scatter every electron diffusely. Grain boundaries, liners, surface states and confinement are left out, so the narrowest widths only show that model's limit. It's solved in the relaxation-time approximation, in which each state takes the transport time of the nearest patch of the Fermi surface in the bulk's full Boltzmann solution for scattering by phonons. A mean is over 192 evenly spread orientations, as for long grains in series.", "lab_check": "This model passed its lab check on elemental metals' films. With diffuse faces the main method differed from 16 measured rises in resistivity of thin single-crystal films, of 6 elemental metals and nearly all from one laboratory, by 39% on average (12 too low), where our limit for passing is 50%, and gave about half of the one magnet's. It differed from 12 less certain values by a factor of 1.5 on average. An earlier study of this model missed a stricter limit on more films. Lines are unchecked. No compound has a firm check.", "conventional_cell_by_method": {"r²SCAN": {"a_A": 3.2116, "c_A": 7.8037}, "PBEsol": {"a_A": 3.2026, "c_A": 7.8158}, "RPBE": {"a_A": 3.2433, "c_A": 7.8982}}, "primitive_cell_in_r²SCAN": {"vectors_A": [[-1.6058, 1.6058, 3.9019], [1.6058, -1.6058, 3.9019], [1.6058, 1.6058, -3.9019]], "fractional_sites": [["W", 0.0, 0.0, 0.0], ["Si", 0.3348, 0.3348, 0.0], ["Si", 0.6652, 0.6652, 0.0]]}, "largest_difference_from_a_fuller_solution_on_the_Cartesian_axes_at_5_to_20_nm_percent": {"r²SCAN": 4.0, "PBEsol": 4.2, "RPBE": 4.8, "r²SCAN with spin–orbit coupling": 3.4}, "widths_nm": [2, 3, 4, 5, 7, 10, 15, 20, 30, 50], "mean_resistivity_uohm_cm": {"r²SCAN": {"bulk": 11.1, "film": [109.0, 80.2, 65.1, 55.7, 44.4, 35.3, 27.9, 23.9, 19.7, 16.2], "line": [272.0, 186.0, 143.0, 116.0, 86.6, 64.0, 46.3, 37.4, 28.4, 21.2]}, "PBEsol": {"bulk": 11.4, "film": [103.0, 76.2, 62.0, 53.2, 42.5, 34.0, 27.0, 23.2, 19.3, 16.0], "line": [250.0, 171.0, 132.0, 108.0, 80.5, 59.9, 43.6, 35.5, 27.2, 20.6]}, "RPBE": {"bulk": 12.6, "film": [109.0, 81.0, 66.0, 56.6, 45.4, 36.4, 29.0, 25.1, 20.9, 17.5], "line": [263.0, 181.0, 139.0, 114.0, 85.2, 63.4, 46.4, 37.8, 29.2, 22.2]}, "r²SCAN with spin–orbit coupling": {"bulk": 11.5, "film": [113.0, 83.1, 67.5, 57.7, 46.0, 36.6, 28.8, 24.7, 20.4, 16.7], "line": [281.0, 192.0, 147.0, 120.0, 89.4, 66.1, 47.9, 38.7, 29.4, 21.9]}}, "least_and_most_of_the_orientations_tried_in_r²SCAN_uohm_cm": {"film": {"5 nm": [18.9, 81.8], "10 nm": [14.7, 49.2], "20 nm": [12.2, 31.0]}, "line": {"5 nm": [31.2, 145.0], "10 nm": [21.6, 77.5], "20 nm": [15.9, 43.6]}}, "by_top_face_in_r²SCAN_uohm_cm": {"(001), with the current along [100]": {"film": {"5 nm": 23.3, "10 nm": 18.9, "20 nm": 16.4}, "line": {"5 nm": 91.4, "10 nm": 54.0, "20 nm": 34.0}}, "(001), with the current at right angles to [100]": {"film": {"5 nm": 23.3, "10 nm": 18.9, "20 nm": 16.4}, "line": {"5 nm": 91.4, "10 nm": 54.0, "20 nm": 34.0}}, "(100), with the current along [010]": {"film": {"5 nm": 53.9, "10 nm": 36.1, "20 nm": 25.8}, "line": {"5 nm": 91.4, "10 nm": 54.0, "20 nm": 34.1}}, "(100), with the current at right angles to [010]": {"film": {"5 nm": 18.9, "10 nm": 14.7, "20 nm": 12.2}, "line": {"5 nm": 31.2, "10 nm": 21.6, "20 nm": 15.9}}, "(110), with the current along [1-11]": {"film": {"5 nm": 30.2, "10 nm": 21.3, "20 nm": 16.0}, "line": {"5 nm": 113.0, "10 nm": 61.0, "20 nm": 34.8}}, "(110), with the current at right angles to [1-11]": {"film": {"5 nm": 45.3, "10 nm": 30.2, "20 nm": 21.5}, "line": {"5 nm": 142.0, "10 nm": 76.1, "20 nm": 43.0}}, "(101), with the current along [010]": {"film": {"5 nm": 60.8, "10 nm": 39.3, "20 nm": 26.9}, "line": {"5 nm": 93.0, "10 nm": 55.1, "20 nm": 34.8}}, "(101), with the current at right angles to [010]": {"film": {"5 nm": 57.8, "10 nm": 35.2, "20 nm": 22.6}, "line": {"5 nm": 81.8, "10 nm": 46.3, "20 nm": 28.0}}, "(111), with the current along [1-10]": {"film": {"5 nm": 51.0, "10 nm": 33.8, "20 nm": 23.8}, "line": {"5 nm": 70.5, "10 nm": 43.6, "20 nm": 29.1}}, "(111), with the current at right angles to [1-10]": {"film": {"5 nm": 43.4, "10 nm": 27.7, "20 nm": 18.8}, "line": {"5 nm": 76.3, "10 nm": 42.2, "20 nm": 25.1}}}, "mean_resistivity_of_a_10_nm_line": {"range_across_methods_as_percent_of_their_mean": 9.9, "over_copper's_in_the_same_functional": {"r²SCAN": 7.88, "PBEsol": 7.46, "RPBE": 7.31, "r²SCAN with spin–orbit coupling": 8.14}}, "mean_resistivity_of_a_5_nm_line": {"range_across_methods_as_percent_of_their_mean": 11.0, "over_copper's_in_the_same_functional": {"r²SCAN": 8.03, "PBEsol": 7.52, "RPBE": 7.38, "r²SCAN with spin–orbit coupling": 8.29}}, "run_times": ["r²SCAN relaxation of the crystal, with a search for lower electronic states, in the DFT code (3 atoms): 173 s on 16 vCPUs (AMD EPYC).", "PBEsol relaxation of the crystal, with a search for lower electronic states, in the DFT code (3 atoms): 68 s on 32 vCPUs (AMD EPYC).", "RPBE relaxation of the crystal, with a search for lower electronic states, in the DFT code (3 atoms): 67 s on 32 vCPUs (AMD EPYC).", "r²SCAN phonons and phonon-limited resistivity, in the DFT code (3 atoms): 873 s on 32 vCPUs (AMD EPYC).", "PBEsol phonons and phonon-limited resistivity, in the DFT code (3 atoms): 609 s on 32 vCPUs (AMD EPYC).", "RPBE phonons and phonon-limited resistivity, in the DFT code (3 atoms): 569 s on 32 vCPUs (AMD EPYC).", "r²SCAN with spin–orbit coupling phonons and phonon-limited resistivity, in the DFT code (3 atoms): 3,991 s on 32 vCPUs (AMD EPYC)."]}